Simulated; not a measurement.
{"formula": "CuC16N8H6", "space_group": "P-1", "property": "a calculation that gave no result", "of": {"calculation": "the study of a defect", "settings": {"put": "vacancy", "on": "N", "light": true}}, "method": {"name": "the study of a defect, for the crystal as relaxed in r²SCAN+rVV10", "program": "VASP 6.6.1"}, "caution": "The crystal's structure or ground state is in some doubt; see the notes after the results.", "structure": {"cell": {"a": 8.683, "b": 9.737, "c": 10.442, "alpha": 72.9, "beta": 89.74, "gamma": 64}, "sites": [["Cu", "2i", 0.2378, 0.393, 0.2396], ["C", "2i", 0.0155, 0.1968, 0.4387], ["C", "2i", 0.0595, 0.3535, 0.6716], ["C", "2i", 0.099, 0.1321, 0.0015], ["C", "2i", 0.1346, 0.1703, 0.5431], ["C", "2i", 0.1301, 0.2263, 0.0719], ["C", "2i", 0.1465, 0.7132, 0.6384], ["C", "2i", 0.1768, 0.0618, 0.4715], ["C", "2i", 0.1794, 0.2165, 0.6442], ["C", "2i", 0.1884, 0.7682, 0.7373], ["C", "2i", 0.2489, 0.8638, 0.3561], ["C", "2i", 0.268, 0.569, 0.6193], ["C", "2i", 0.2947, 0.9189, 0.4535], ["C", "2i", 0.3411, 0.12, 0.7275], ["C", "2i", 0.4176, 0.5977, 0.1058], ["C", "2i", 0.4548, 0.8296, 0.5374], ["C", "2i", 0.4899, 0.3085, 0.9333], ["N", "2i", 0.0417, 0.5343, 0.3042], ["N", "2i", 0.1583, 0.2984, 0.1303], ["N", "2i", 0.199, 0.8233, 0.2784], ["N", "2i", 0.2172, 0.8217, 0.8145], ["N", "2i", 0.3434, 0.5227, 0.1384], ["N", "2i", 0.3666, 0.4499, 0.6035], ["N", "2i", 0.4173, 0.2377, 0.3875], ["N", "2i", 0.4724, 0.0389, 0.7984], ["H", "2i", -0.0139, 0.2084, 0.9233], ["H", "2i", 0.0764, 0.039, 0.0747], ["H", "2i", 0.2134, 0.0731, 0.9564], ["H", "2i", 0.3509, 0.3888, 0.9161], ["H", "2i", 0.4703, 0.7627, 0.9595], ["H", "2i", 0.482, 0.7715, 0.1274]], "relaxed_in": "r²SCAN+rVV10", "starting_structure": "a measured one from the Crystallography Open Database"}, "ground_state": {"method": "r²SCAN+rVV10", "program": "our DFT code", "energy_above_hull_meV_per_atom": 455, "magnetic_order": "none"}, "notes_on_the_results": {"notes": ["Its levels aren't settled, since at a charge of +3 a run didn't finish or didn't settle.", "The remaining notes are on the crystal's structure and ground state.", "Its volume ends 6% smaller than in the measured structure from which it began. The calculation leaves out thermal and zero-point expansion.", "The ground state's bands, in r²SCAN+rVV10, touch or overlap only slightly, and that functional can close a real gap."]}, "run_times": {"this_calculation": ["Our DFT code, r²SCAN single point, 2 runs (62 atoms): 12 s (18 k-points) and 38 s (120 k-points) on 16 vCPUs (AMD EPYC).", "Our DFT code, r²SCAN single point with band energies, 3 runs (62 atoms): from 15 s (36 k-points, bands at 4 k-points) to 79 s (64 k-points, bands at 202 k-points) on 16 vCPUs (AMD EPYC), summing to 2.1 min.", "Our DFT code, HSE06 single point with band energies, 2 runs (62 atoms, 12 k-points): 4.2 min (bands at 3 k-points) and 7.3 min (bands at 7 k-points) on 32 vCPUs (AMD EPYC).", "Our DFT code, HSE06 single point (62 atoms, 12 k-points): 3.4 min on 32 vCPUs (AMD EPYC).", "Our DFT code, r²SCAN DFPT permittivity and Born charges with their ground state, stopped by an error (62 atoms, 18 k-points): 34 min on 16 vCPUs (Intel Xeon).", "Our DFT code, HSE06 DFPT permittivity and Born charges with their ground state (62 atoms, 18 k-points): 3.6 h on 32 vCPUs (AMD EPYC).", "Our DFT code, r²SCAN DFPT Γ-point phonons with their ground state (62 atoms, 18 k-points): 12 min on 16 vCPUs (Intel Xeon).", "pydefect, finite-size charge corrections, 4 runs: 2 to 3 s each on 4 vCPUs, summing to 10 s."]}}